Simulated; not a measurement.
{"formula": "ZrPdAl2", "space_group": "Pnma", "property": "orbital make-up of the electronic states", "method": {"name": "r²SCAN, with Löwdin's projections of the states", "program": "our DFT code", "known_error": "In our tests on 61 crystals, our DFT code and VASP agreed within 0.05 eV on a centre and 1 point on a share nine times in ten, but another choice of orbitals often changes a share by 10 to 60% of itself, and typically moves a centre by 0.1 eV, or by 0.3 for an early metal's d and 0.7 for a metal's p."}, "notes": ["Our DFT code projects the states on free atoms' orbitals, made orthogonal by Löwdin's method, and our own script averages over energy, so counts and shares are approximate.", "A shell's centre is the mean energy of the middle 80% of its filled states, over all its element's atoms, and its marks are the means around their 10% and 90% points. Its count includes its share of the bonds, so a formally empty shell has one too.", "Energies are from the Fermi level, and states are counted down to −12 eV, or −17 for Zr 4d and Al 3p. A shell may have gaps between its marks, so its centre is a mean and needn't be a level. Weight in a distant band can pull a mark far out, and the centre too.", "Densities of states are of both spins, and are converged to about 5%, except beside narrow peaks and in dips. Those at the Fermi level are averaged over about 0.1 eV, so beside a steep edge they take in its tail.", "The rest of the states lies in shells that aren't named, such as most elements' outer s, or in no orbital, as between the atoms. Most metals' empty p shells aren't projected on, so their neighbours' counts and shares take in part of that weight."], "structure": {"cell": {"a": 6.468, "b": 4.204, "c": 9.964}, "sites": [["Zr", "4c", 0.2413, 0.25, 0.1724], ["Pd", "4c", 0.438, 0.25, 0.9031], ["Al", "4c", 0.0639, 0.25, 0.8367], ["Al", "4c", 0.2756, 0.25, 0.4617]], "relaxed_in": "r²SCAN", "starting_structure": "a calculated one from the Alexandria database"}, "values": {"filled_shells": {"Zr 4d": {"electrons_per_atom": 3.1, "centre_eV": -2.28, "lower_mark_eV": -5.7, "upper_mark_eV": -0.6}, "Pd 4d": {"electrons_per_atom": 9.3, "centre_eV": -4.16, "lower_mark_eV": -5.5, "upper_mark_eV": -2.5}, "Al 3p": {"electrons_per_atom": 2.3, "centre_eV": -3.38, "lower_mark_eV": -7.0, "upper_mark_eV": -1.0}}, "states_at_the_fermi_level_per_eV_per_atom": 0.16, "mean_states_per_eV_per_atom_in_ranges_from_the_fermi_level": {"−1.5 to 0 eV": 0.47, "−0.3 to 0 eV": 0.19, "0 to 0.3 eV": 0.28, "0 to 1.5 eV": 0.6}, "shares_at_the_fermi_level_percent": {"Zr 4d": 57, "Al 3p": 23, "Pd 4d": 9, "the rest": 10}, "states_at_the_fermi_level_per_eV_per_atom_of_its_element": {"Zr 4d": 0.37, "Pd 4d": 0.057, "Al 3p": 0.075}}, "ground_state": {"method": "r²SCAN", "program": "our DFT code", "energy_above_hull_meV_per_atom": 50, "magnetic_order": "none"}, "notes_on_the_results": {"notes": ["Within 1.5 eV of the Fermi level the density of states, per eV and atom and averaged over about 0.1 eV, is highest (0.85) at +1.05 eV. Within 1.5 eV of the Fermi level it is lowest (0.13) at −0.05 eV.", "The remaining notes are on the crystal's structure and ground state.", "Another structure of this formula, one from Alexandria in space group Cmcm, lies 15 meV per atom below the crystal."]}, "run_times": {"this_property": ["Our DFT code, r²SCAN single point with density of states (16 atoms, 216 k-points, 1,120-point k-mesh for the density of states): 31 s on 16 vCPUs (AMD EPYC)."]}}